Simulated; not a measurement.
{"material": "amorphous Ge₃₄As₃₀Te₂₂Se₁₄", "family": "selector and phase-change alloys", "design": {"base": "Ge", "second": "Se", "second_percent": 14, "third": "Te", "third_percent": 22, "fourth": "As", "fourth_percent": 30}, "nominal_atomic_percent": {"As": 30.0, "Ge": 34.0, "Se": 14.0, "Te": 22.0}, "method": "A learned potential (a NEP) cooled 6 melts of about 100 atoms (starting temperature 1200 K) at 0.7 K/ps, under 0.3 GPa, and another, PET-MAD, annealed them. r²SCAN+rVV10 then relaxed each glass's atoms and volume at 0 K. The melts were cooled under a load, which was chosen to bring six trial glasses near their measured densities. So fast a quench leaves more disorder than a real glass has, and the composition may really crystallise or unmix. The cells were relaxed in r²SCAN+rVV10 at one k-point, without spin, first by VASP and then more tightly by our DFT code, which moved a cell's atoms by up to 0.08 Å. The density, the neighbours, the spectrum and HSE06's levels are our DFT code's, of the cells as it left them. The moduli, the formation energy and any dielectric constant are VASP's, of the cells as VASP had left them. A cell counts as relaxed if no force is over 0.15 eV/Å. A learned potential proposes how the ions follow a strain or a field, and directions in which it slides are pinned. That can leave one cell's modulus a fifth too high. The moduli are Voigt's averages, an upper bound. Neighbours are counted within 0.4 Å of the sum of their covalent radii but not across four-membered rings, and their means are over the atoms. The mean bond length averages each kind of bond's median. The formation energy is from the elements' crystals and molecules, whose runs had their own cutoff and k-meshes, with no correction. The electrons' responses are plain r²SCAN's. The spectrum is our DFT code's, of independent electrons on a 2×2×2 mesh, with the empty bands raised by HSE06's shift. Tauc's line is fitted where α is 100,000 to 400,000 per cm. The index is at 1550 nm, from that spectrum alone. The index leaves out the defects' absorption, below the Tauc gap or under 0.25 eV in r²SCAN. A nearly gapless cell's index can be a fifth from the others'. In plain r²SCAN the mean gap of the cells is 0.46 eV at Γ, but 0.29 eV on the spectrum's mesh, so a gap at Γ can overstate a cell's band gap.", "check_against_measurements": {"summary": "Against measurements on chalcogenide films and glasses, this method's mean error, and its root-mean-square error in a change, were: density 3% low and 4% (32 cases, and 1 with no value); Young's modulus 14% low and 20% (32 cases); index 7% high and 11% (18 cases); dielectric constant κ 4% high and 24% (8 cases, and 2 with no value); Tauc gap 22% low and 29% (27 cases). Over amorphous materials of all sorts, they were 1% high and 2% for 50 bond lengths, and 1% high and 13% for 53 coordination numbers. Between like materials the Tauc gap did no better than predicting no change. There were too few cases to judge dielectric constant κ. No formation energy or thermal conductivity was compared. The check didn't have our DFT code's relaxation, spectra and levels, so the errors with those are untested.", "properties": {"density": {"bar": "met", "least_change_taken_as_resolved": "10%"}, "Young's modulus": {"bar": "missed, with an error in a change of 20%, against a bar of 13% and 44% for predicting no change", "least_change_taken_as_resolved": "22%"}, "refractive index": {"bar": "missed, with an error in a change of 11%, against a bar of 3.5% and 22% for predicting no change", "least_change_taken_as_resolved": "13%"}, "mean bond length": {"bar": "missed, with an error in a change of 2.7% among films, against a bar of 2% and 22% for predicting no change", "least_change_taken_as_resolved": "4%"}, "mean coordination number": {"bar": "missed, with an error in a change of 13% (15% among films), against a bar of 10% and 69% for predicting no change", "least_change_taken_as_resolved": "17%"}}, "failed": {"Tauc gap, between like materials": "an error in a change of 29%, against a bar of 9% and 24% for predicting no change"}}, "density_g_per_cm3": {"mean": 5.103, "standard_error": 0.023, "cells": 6}, "youngs_modulus_gpa": null, "refractive_index": {"mean": 4.148, "standard_error": 0.082, "cells": 6}, "static_dielectric_constant": {"mean": 19.459, "standard_error": 1.012, "cells": 2}, "tauc_gap_ev": {"mean": 0.62, "standard_error": 0.06, "cells": 6}, "mean_coordination": {"mean": 2.987, "standard_error": 0.01, "cells": 6}, "mean_bond_length_angstrom": {"mean": 2.532, "standard_error": 0.002, "cells": 6}, "formation_energy_ev_per_atom": {"mean": 0.028, "standard_error": 0.002, "cells": 6}, "reuss_lower_bound_on_youngs_modulus_gpa": null, "neighbours": {"As": {"As": {"number": 1.367, "median_distance_angstrom": 2.475}, "Ge": {"number": 1.294, "median_distance_angstrom": 2.485}, "Se": {"number": 0.067, "median_distance_angstrom": 2.415}, "Te": {"number": 0.317, "median_distance_angstrom": 2.648}}, "Ge": {"As": {"number": 1.142, "median_distance_angstrom": 2.485}, "Ge": {"number": 0.559, "median_distance_angstrom": 2.519}, "Se": {"number": 0.838, "median_distance_angstrom": 2.416}, "Te": {"number": 1.176, "median_distance_angstrom": 2.665}}, "Se": {"As": {"number": 0.143, "median_distance_angstrom": 2.415}, "Ge": {"number": 2.036, "median_distance_angstrom": 2.416}}, "Te": {"As": {"number": 0.432, "median_distance_angstrom": 2.648}, "Ge": {"number": 1.818, "median_distance_angstrom": 2.665}, "Te": {"number": 0.045, "median_distance_angstrom": 2.972}}}, "spectrum": {"note": "Near and below the gap it includes the defect states that so fast a quench leaves. There one cell's transition can dominate, and so coarse a mesh can exaggerate it. Points that those lowest transitions dominate are left out.", "photon_energy_ev": [0.1, 1.1, 1.6, 2.1, 2.6, 3.1, 3.6], "epsilon_2": [0.0, 5.435, 8.729, 11.112, 12.688, 13.451, 14.051]}, "each_cells_hse06_gap_between_levels_at_gamma_ev": [0.875, 0.793, 0.76, 0.353, 0.56, 0.794], "hse06_shift_of_the_spectrum_ev": 0.298, "each_cells_refractive_index": [3.925, 4.143, 4.181, 4.456, 4.265, 3.996], "notes_on_the_results": {"why_null": "Values of youngs_modulus_gpa and reuss_lower_bound_on_youngs_modulus_gpa that aren't known to be sound are left out.", "remarks": ["Cell 3 gave no response to a field. As VASP had left it, its ε∞ was very uneven or far too large, as a level in the gap can make it, and is left out.", "Cell 4 gave no response to a field. As VASP had left it, its gap in r²SCAN is under 0.25 eV, which is too narrow for a finite field.", "HSE06's highest filled and lowest empty levels at Γ may be a defect's.", "HSE06's shift is how much further apart it puts the six levels on each side of the gap, on average, than r²SCAN does.", "Tauc's line is fitted to the cells' mean r²SCAN spectrum of independent electrons, raised by HSE06's shift, where α is 100,000 to 400,000 cm⁻¹.", "The cells that have a spectrum have a mean density of 5.103 g/cm³.", "These cells' mean spectrum absorbs at the index's wavelength (α is about 50,000 cm⁻¹), so that figure is the real part."]}, "run_times": ["melt and quench on a learned NEP in LAMMPS, and an anneal on PET-MAD-S 1.6, 6 runs (100 atoms): 1,111 to 1,426 s each on 4 vCPUs (AMD EPYC).", "r²SCAN+rVV10 relaxation in our DFT code, 6 runs (100 atoms): 69 to 108 s each on 8 vCPUs (AMD EPYC).", "r²SCAN optical spectrum and HSE06 levels in our DFT code, 6 runs (100 atoms): 113 to 474 s each on 16 vCPUs (AMD EPYC, Intel Xeon)."]}